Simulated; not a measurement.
{"fragment": "Ir(EtCp)(chd)", "formula": "IrC13H17", "covered_by": "(EtCp)*, 3 in the cell, or 1.6 a nm²", "abbreviations": {"EtCp": "ethylcyclopentadienyl, C7H9", "chd": "1,3-cyclohexadiene, C6H8"}, "face": "Ir(211)", "about": "Part of a network of reactions for the thermal atomic layer deposition of Ir on itself. The slab was cut from the crystal at rev-vdW-DF2's lattice (a = 3.859 Å), and is 8.5 Å thick, with its lowest 50% of atoms held. It has (111) terraces three atoms wide, between (100) steps. In rev-vdW-DF2's tests of this slab with Cl, CO and an adatom, a finer k-mesh than the energies' moved an energy of adsorption by up to 0.008 eV (0.4%), a wider cell (where the site was the same) by 0.009 eV (0.5%), and more held layers by 0.02 eV (1.2%), where the percentages are of those energies' mean size.", "method": "Plane-wave PAW DFT in our DFT code. rev-vdW-DF2 made the structures and vibrations, from starts that learned potentials proposed, and r²SCAN+rVV10, optB88-vdW and RPBE are single points on those structures. optB88-vdW is close kin to rev-vdW-DF2, so their agreement shows little. RPBE has no dispersion, so it binds large fragments too weakly, to the slab and to each other. A star marks what is adsorbed. Energies are electronic, with no zero-point energy unless they say so. PET-MAD ran with D3 dispersion. The slab is Ir120, with its lowest 60 atoms held, in a cell of 1.82 nm² by 27.5 Å, with a dipole correction. Its k-mesh is 2×2 shifted for structures and 2×2 shifted for energies, which are extrapolated from a Gaussian smearing of 0.2 eV. Each energy had a search for lower electronic states. rev-vdW-DF2's also tested for a magnet, and the other methods have spin only where it found one. In a bond or a structure the slab's atoms are marked (s) and the layer's (l), and z is from the slab's highest atom under the layer alone. Atoms count as bonded within 1.22 times the sum of their covalent radii plus 0.1 Å, and hollows of different stacking aren't told apart. Wavenumbers are with the slab held still, so by the reduced mass the stretch of a bond to one of its atoms is too low, by up to about half where that atom is much the lighter. The layer is held still too, so the stretch of a heavy atom's bond to one of its light atoms can be several times too low. The layer's copies are spectators, and whatever the equation names is added to them. Every structure has that same count, which stay whole on the slab but are arranged anew, and its energy is taken against the layer alone, as its own search arranged it, which needn't be the lowest way. What is added can squeeze the spectators into the rest of a small cell, which can cost more than on a wide face at this coverage. Only a metal atom that is added, bare or in a complex, may bond to spectators, and not if one of its ligands is their like. Any other bond to one counts as another species, and so as another step. Whether such a layer would form, or last at a process's temperature, isn't tested here.", "the_layer_alone_in_rev-vdW-DF2": {"copies_by_their_bonds": {"C to 1 Ir (×5)": 2, "C to 1 Ir (×4)": 1}}, "known_errors": ["Against 9 binding energies of H, O and small molecules on Ru, Rh and Ir, derived from measurements, the mean absolute error was 0.33 eV (29% of the mean size) in rev-vdW-DF2, 0.49 (43%) in r²SCAN+rVV10, 0.33 (29%) in optB88-vdW and 0.29 (25%) in RPBE. In rev-vdW-DF2, all of them were too strong. RPBE's error is mostly that of NH₃ and two alkanes, which it binds too weakly or not at all. In rev-vdW-DF2, 7 differences between them of over 0.2 eV (0.61 on average) were 25% off, and 100% had the right sign. So rev-vdW-DF2 missed our pass mark (0.2 eV and 25%, with differences under 50% off and 85% right in sign). Trends between faces are barely tested. No measured case had a halogen, a precursor or a large ligand, or was on Mo or a compound.", "In all 26 whole reactions that were checked against tabulated enthalpies (of metal halides, carbonyls and RuO₄), all four methods put the way from the gaseous precursor to the film too far uphill, by a mean 1.6 to 1.9 eV a molecule (47% to 57% of the mean size). Their spread doesn't show this error, and how it's shared among the steps is unknown.", "That check is of clean faces. Among spectators only two values were checked, water's binding among O on Ru and CO's barrier to burning among O on Rh (with 0.44 of a layer, against the measured 0.5), and the mean absolute error was 0.18 eV (20% of the mean size) in rev-vdW-DF2, 0.33 (37%) in r²SCAN+rVV10, 0.18 (21%) in optB88-vdW and 0.27 (30%) in RPBE. These are too few for a pass.", "A lower arrangement may exist. A fragment that is no step's reactant has seldom had such a start.", "Of 161 random states and tops on covered faces, a search twice as long from another seed found one lower by over 0.1 eV for 29 (18%), by 1.12 eV at most, and only a higher one for 25. It found one for 1 of the 2 that had none.", "In 14 random cases with no spin in the narrower cells, VASP's r²SCAN+rVV10 gave the saddles' heights over their two ends within 0.008 eV of this program's on average (1.0% of their mean size), and 0.04 eV at worst."], "search": "The learned potential PET-MAD relaxed 56 starts, and then 32 changes to the lowest. The starts brought the free molecule down onto the layer or into a hole in it, or took its poses from the clean face, so a lower form may lie behind a barrier. Some were set aside, as it broke up (2 starts). Another learned potential relaxed the lowest again. DFT relaxed 6 of the proposed structures. The given state is from one that was taken from the path of a step.", "reaction": "Ir(EtCp)(chd)(g) → Ir(EtCp)(chd)*", "its_energy_eV": {"covered": {"rev-vdW-DF2": -3.1, "r²SCAN+rVV10": -3.76, "optB88-vdW": -2.95, "RPBE": 1.31, "range": "5.07 eV, 182% of their mean size (0.81 eV without RPBE)", "signs": "differ, but only by RPBE's"}, "clean": {"rev-vdW-DF2": -4.97, "r²SCAN+rVV10": -5.69, "optB88-vdW": -4.84, "RPBE": -1.91}}, "rise_from_the_clean_face_eV": {"rev-vdW-DF2": 1.87, "r²SCAN+rVV10": 1.92, "optB88-vdW": 1.89, "RPBE": 3.22, "range": "1.35 eV, 61% of their mean size (0.05 eV without RPBE)", "signs": "agree"}, "entrance": "PET-MAD pressed the molecule through the layer onto the slab and lifted it off in several ways, and DFT relaxed only the highest point of the lowest one or two, with the height of its centre held and springs that keep its bonds from stretching far, which can raise it. A point whose layer then moved by over 0.8 Å is passed over, so the easiest way in may be lower. It lay 5.3 Å from the slab, and at -0.24 eV against the free molecule in rev-vdW-DF2. So no clear barrier over the gas was seen, but the potential may hide one further in.", "in_rev-vdW-DF2": {"bonded": "Ir to 5 Ir; C to 1 Ir (×6)", "bonded_on_the_clean_face": "Ir to 5 Ir; C to 1 Ir (×5)", "bonds_to_the_slab_Å": {"Ir1–Ir(s)": [2.61, 2.66, 2.66, 2.71, 2.76], "C9–Ir(s)": [2.26], "C10–Ir(s)": [2.16], "C14–Ir(s)": [2.18], "C16–Ir(s)": [2.04], "C20–Ir(s)": [2.13], "C22–Ir(s)": [2.19]}, "own_bonds_Å": {"C2–C6": 1.53, "C6–C9": 1.51, "C9–C10": 1.51, "Ir1–C12": 2.09, "C10–C12": 1.53, "C12–C14": 1.51, "C9–C16": 1.5, "C14–C16": 1.48, "Ir1–C18": 2.18, "C18–C20": 1.48, "C20–C22": 1.5, "C22–C24": 1.52, "C24–C27": 1.53, "Ir1–C30": 2.19, "C18–C30": 1.43, "C27–C30": 1.51}, "bader_charge_e": -0.45, "bader_charges_e": {"Ir1": 0.25, "C2": 0.01, "C6": 0.03, "C9": -0.06, "C10": -0.09, "C12": -0.09, "C14": -0.1, "C16": -0.11, "C18": -0.09, "C20": -0.1, "C22": -0.1, "C24": 0.04, "C27": 0.04, "C30": -0.09}, "work_function_eV": {"the_layer_alone": 4.12, "with_it": 3.79}, "wavenumbers_cm-1": "95 110 117 127 137 147 154 167 182 201 215 235 253 265 267 359 376 397 420 456 457 513 516 520 590 597 623 681 714 730 746 801 811 813 843 853 862 887 897 900 927 930 935 953 963 979 983 1006 1024 1041 1055 1064 1099 1104 1135 1143 1164 1186 1188 1212 1249 1261 1263 1278 1288 1290 1303 1327 1337 1344 1346 1398 1412 1427 1435 1440 2746 2830 2838 2849 2869 2931 2942 2957 2957 2970 2976 2982 2988 2998 3006 3030 3046", "to_the_nearest_spectators_Å": ["H17–H(l) 1.76", "H8–H(l) 1.83", "H11–C(l) 2.40"], "structure_Å": "Ir1 0.00 0.00 0.72; C2 1.90 -5.08 3.16; H3 2.47 -4.18 3.46; H4 2.42 -5.96 3.56; H5 0.92 -5.01 3.67; C6 1.73 -5.19 1.64; H7 1.18 -6.12 1.39; H8 2.73 -5.33 1.17; C9 1.04 -4.01 1.00; C10 1.70 -2.66 1.16; H11 2.56 -2.72 1.83; C12 0.64 -1.71 1.73; H13 0.93 -1.35 2.73; C14 -0.67 -2.47 1.72; H15 -1.37 -2.25 2.54; C16 -0.37 -3.89 1.50; H17 -0.63 -4.56 2.34; C18 -1.14 0.50 2.51; H19 -1.22 -0.39 3.13; C20 -2.41 1.09 2.05; H21 -3.30 0.57 2.43; C22 -2.54 2.59 2.00; H23 -3.51 2.85 2.44; C24 -1.40 3.30 2.72; H25 -1.56 3.16 3.81; H26 -1.42 4.38 2.52; C27 -0.02 2.75 2.37; H28 0.24 3.08 1.34; H29 0.71 3.21 3.05; C30 0.07 1.25 2.51; H31 0.89 0.88 3.15; Ir(s) -0.18 1.28 -1.55; Ir(s) 0.37 -1.42 -1.51; Ir(s) 2.26 0.36 -0.72; Ir(s) -2.43 0.77 -0.05; Ir(s) -1.83 -1.92 -0.03; Ir(s) 0.92 -4.14 -1.25; Ir(s) 2.74 -2.31 -0.70; Ir(s) -1.43 -4.55 -0.12; Ir(s) -2.90 3.36 -0.01; H(l) -1.52 -6.07 2.45; H(l) 4.24 -5.47 2.20; C(l) 4.40 -1.21 2.13"}, "notes": ["Ir(EtCp)(chd)* is bound differently on the clean face (Ir to 5 Ir; C to 1 Ir (×5)), so the two faces' values are of unlike states."], "doubts": ["Some of these results are doubtful; see the notes after them."], "notes_on_the_results": {"doubts": ["Ir(EtCp)(chd)* has a ring that lies on the surface, and holds its Ir by only one carbon, so it's well on the way to splitting.", "Ir(EtCp)(chd)* on the clean face has a ring that lies on the slab, and holds its Ir by only one carbon, so it's well on the way to splitting."]}, "run_times": ["a search for a fragment's layers with the learned potential PET-MAD (280 atoms): 9,107 s on 16 vCPUs (Intel Xeon).", "anneals by molecular dynamics, and relaxations with a learned potential, and not DFT (168 atoms): 125 s on one shared H100.", "relaxations with a learned potential, and not DFT, 2 runs (168 to 199 atoms): 2 s each on one shared H100.", "rev-vdW-DF2 relaxation of a slab in our DFT code, 10 runs (168 to 199 atoms): 484 to 1,610 s each on 16 vCPUs (AMD EPYC, Intel Xeon).", "rev-vdW-DF2 single point on a slab in our DFT code, with a search for lower electronic states, 7 runs (168 to 199 atoms): 88 to 1,144 s each on 16 vCPUs (AMD EPYC, Intel Xeon).", "a search for a fragment's poses with the learned potential PET-MAD (151 atoms): 2,101 s on 16 vCPUs (AMD EPYC).", "a search for a fragment's poses among spectators with the learned potential PET-MAD, 2 runs (199 atoms): 3,026 to 3,685 s each on 16 vCPUs (AMD EPYC, Intel Xeon).", "r²SCAN+rVV10 single point on a slab in our DFT code, with a search for lower electronic states, 4 runs (168 to 199 atoms): 448 to 665 s each on 16 vCPUs (AMD EPYC, Intel Xeon).", "optB88-vdW single point on a slab in our DFT code, with a search for lower electronic states, 4 runs (168 to 199 atoms): 115 to 255 s each on 16 vCPUs (AMD EPYC, Intel Xeon).", "RPBE single point on a slab in our DFT code, with a search for lower electronic states, 4 runs (168 to 199 atoms): 96 to 176 s each on 16 vCPUs (AMD EPYC, Intel Xeon).", "rev-vdW-DF2 force constants of an adsorbate by finite differences in our DFT code, 6 runs (199 atoms): 1,367 to 5,380 s each on 16 vCPUs (AMD EPYC, Intel Xeon).", "rev-vdW-DF2 relaxation with a molecule's height held in our DFT code, with the learned potential PET-MAD choosing the steps, 2 runs (199 atoms): 739 to 977 s each on 16 vCPUs (AMD EPYC, Intel Xeon).", "a run of our DFT code that needed more memory (168 atoms): 785 s on 16 vCPUs (AMD EPYC).", "rev-vdW-DF2 single point on a slab in our DFT code, with a search for lower electronic states (168 atoms): 368 s on 32 vCPUs (AMD EPYC)."]}